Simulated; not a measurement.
{"formula": "CaTiSiO5", "space_group": "C2/c", "property": "the elastic constants, and the bulk, shear and Young's moduli", "method": {"name": "small strains, starting from the crystal as relaxed in revPBE+D3", "program": "our DFT code", "run_in": "revPBE+D3", "as_run": ["Our DFT code strained the relaxed crystal, in revPBE+D3."], "by_quantity": ["bulk modulus: revPBE+D3, Hill's mean"], "in_general": "The cell is strained slightly along each independent direction, its atoms are relaxed, and the elastic constants are read from the stresses, in the ground state's own method and magnetic order. The moduli are Hill's means for a dense polycrystal at 0 K. They say how a perfect crystal gives at first, and nothing of when it yields or breaks. Our DFT code, VASP or ABINIT gives the forces and stresses, and our own scripts fit the constants to them. Outside our DFT code they also relax the atoms, and they correct VASP's stress for its cutoff."}, "notes": ["Our DFT code strained the relaxed crystal, in revPBE+D3."], "values": {"bulk_modulus_in_GPa": 127, "shear_modulus_in_GPa": 67, "Young's_modulus_in_GPa": 172}, "structure": {"cell": {"a": 6.556, "b": 8.725, "c": 7.033, "beta": 113.56}, "sites": [["Ca", "4e", 0, 0.3313, 0.25], ["Ti", "4a", 0, 0, 0], ["Si", "4e", 0, 0.6815, 0.25], ["O", "4e", 0, 0.0716, 0.25], ["O", "8f", 0.105, 0.2119, 0.6178], ["O", "8f", 0.1841, 0.4347, 0.9147]], "relaxed_in": "revPBE+D3", "starting_structure": "a calculated one from the Materials Project"}, "notes_on_the_results": {"notes": ["Elastic constants in GPa (atoms relaxed under strains of about 1%, x along a and y in the plane of a and b): C₁₁ = 202, C₁₂ = 74.7, C₁₃ = 60.5, C₂₂ = 303, C₂₃ = 82.2, C₃₃ = 239, C₄₄ = 47.3, C₅₅ = 99.5, C₆₆ = 63.2, C₁₅ = 45.1, C₂₅ = 7.2, C₃₅ = −17.5, C₄₆ = 27.4.", "A polycrystal, by Hill's mean: bulk modulus 127 GPa, shear modulus 67.4 GPa, Young's modulus 172 GPa, Poisson's ratio 0.27."]}, "run_times": {"this_calculation": ["Our DFT code, revPBE+D3 relaxation in a fixed cell for the elastic constants, 9 runs (16 atoms, 96 k-points): from 6 s (5 steps) to 38 s (6 steps) on 16 vCPUs, summing to 2.2 min."]}}